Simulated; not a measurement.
{"series": "interstitial H beside site 220 in a stack of nitrided SiO₂ on Si(110), and in stacks of the same bonding, by the channel's share of Ge", "what_changes": "the channel's share of Ge", "about": "These values are gathered from the members' own records, and the series may have further members that aren't given here. A pair of members is compared in the methods that have both. The methods disagree on it if two put it in opposite orders, each by more than any stated margin, and it's otherwise too close to tell if one is within that margin. Signs are counted likewise. A percentage is null where the mean size is within the margin. Agreement between methods doesn't show that they're right.", "quantities": [{"quantity": "the formation energy of charge −1, in eV, with atoms exchanged with their elements and the Fermi level at the valence edge that each member names", "methods_and_checks": ["Plane-wave PAW DFT, with waves that fade out about a cutoff of 510 eV and end at 561, the one k-point (¼, ¼, ¼) and 0.01 eV of Gaussian smearing. The meta-GGA r²SCAN and the screened hybrid HSE06 each relaxed all the atoms, at a fixed lattice. Each cell is a periodic stack of 200 to 350 atoms or so, and a charge's images are corrected for in a model of layered dielectrics. Each charge has the lowest form that a search found near that site with the charge kept at the defect. Where a level lies outside the stack's gap, one of its charges is only metastable, and may lie several eV over a form that gives its carrier to the bands. A layer's band edges are calculated apart, in the same functional on a k-mesh, and lined up by the potential at its inner atoms. They are the bulk material's, and lack a thin layer's confinement, though a monolayer's are those of the lone sheet. A crystal's have r²SCAN's shift from spin–orbit coupling, which nothing else has, and a glass's lie in the tails of its bands. Against 10 measured levels of dangling bonds at Si and SiC under SiO₂, HSE06 was 0.58 eV off on average (28% of the gap). That failed our check, as it did no better between like cases than predicting no change. On Si its +1/0 levels were on average 0.31 eV too low (28%), and its 0/−1 levels 0.13 eV too high (12%). On SiC those of a C adatom over a second-layer C, which may not be the measured centre, were 2.01 eV too high (62%). Against 46 measured levels of main-group defects in bulk crystals, placed in the middle of such stacks' channels, HSE06 gave a value for 43, and was 0.13 eV off on average (7% of the gap). That missed our marks, but beat predicting no change between like cases. Against 24 measured levels of transition metals placed likewise, HSE06 was 0.18 eV off on average (13% of the gap). That passed our check. Against 9 measured levels in insulators, which are less surely assigned, HSE06 gave a value for 7, and was 0.54 eV off on average (8% of the insulator's calculated gap), mostly too low. That missed our marks, but beat predicting no change between like cases. Against 36 measured valence offsets at insulators, HSE06 was 0.73 eV off on average (36% of their size), mostly too low. That missed our marks, but beat predicting no change between like cases. HSE06's isotropic hyperfine couplings were a median of 22% from 9 measured ones. That missed our marks, but beat predicting no change between like cases."], "members": [{"member": "0%: interstitial H, 0.3 Å into the Si from interface 1, Si(110) under nitrided SiO₂ (started beside O220), from the valence edge of Si", "note": "In HSE06's charge 0 the H is no atom or hydride, but still a proton on an anion, and each electron beyond charge +1 lies on the stack's own atoms beside it.", "HSE06": 2.21, "HISS": 2.5, "r²SCAN": 1.89}, {"member": "25%: interstitial H, 0.3 Å into the Si₀.₇₅Ge₀.₂₅ from interface 1, strained Si₀.₇₅Ge₀.₂₅(110) under nitrided SiO₂ (started beside O220), from the valence edge of Si₀.₇₅Ge₀.₂₅", "note": "In HSE06's charge 0 the H is no atom or hydride, but still a proton on an anion, and each electron beyond charge +1 lies on the stack's own atoms beside it.", "HSE06": 1.92, "HISS": 2.19, "r²SCAN": 1.62}], "agreement": {"margin": 0.05, "all methods": {"on_each_member's_sign": {"agree": 2, "disagree": 0}, "on_each_pair's_order": {"agree": 1, "disagree": 0}}, "HISS against HSE06": {"on_each_member's_sign": {"agree": 2, "disagree": 0}, "on_each_pair's_order": {"agree": 1, "disagree": 0}, "mean_difference": 0.28, "mean_absolute_difference_as_percent_of_the_mean_size": 13.6, "mean_absolute_difference_in_changes_between_members_as_percent_of_their_mean_size": 6.9}, "r²SCAN against HSE06": {"on_each_member's_sign": {"agree": 2, "disagree": 0}, "on_each_pair's_order": {"agree": 1, "disagree": 0}, "mean_difference": -0.31, "mean_absolute_difference_as_percent_of_the_mean_size": 15.0, "mean_absolute_difference_in_changes_between_members_as_percent_of_their_mean_size": 6.9}}}, {"quantity": "the formation energy of charge +1, in eV, with atoms exchanged with their elements and the Fermi level at the valence edge that each member names", "methods_and_checks": ["Plane-wave PAW DFT, with waves that fade out about a cutoff of 510 eV and end at 561, the one k-point (¼, ¼, ¼) and 0.01 eV of Gaussian smearing. The meta-GGA r²SCAN and the screened hybrid HSE06 each relaxed all the atoms, at a fixed lattice. Each cell is a periodic stack of 200 to 350 atoms or so, and a charge's images are corrected for in a model of layered dielectrics. Each charge has the lowest form that a search found near that site with the charge kept at the defect. Where a level lies outside the stack's gap, one of its charges is only metastable, and may lie several eV over a form that gives its carrier to the bands. A layer's band edges are calculated apart, in the same functional on a k-mesh, and lined up by the potential at its inner atoms. They are the bulk material's, and lack a thin layer's confinement, though a monolayer's are those of the lone sheet. A crystal's have r²SCAN's shift from spin–orbit coupling, which nothing else has, and a glass's lie in the tails of its bands. Against 10 measured levels of dangling bonds at Si and SiC under SiO₂, HSE06 was 0.58 eV off on average (28% of the gap). That failed our check, as it did no better between like cases than predicting no change. On Si its +1/0 levels were on average 0.31 eV too low (28%), and its 0/−1 levels 0.13 eV too high (12%). On SiC those of a C adatom over a second-layer C, which may not be the measured centre, were 2.01 eV too high (62%). Against 46 measured levels of main-group defects in bulk crystals, placed in the middle of such stacks' channels, HSE06 gave a value for 43, and was 0.13 eV off on average (7% of the gap). That missed our marks, but beat predicting no change between like cases. Against 24 measured levels of transition metals placed likewise, HSE06 was 0.18 eV off on average (13% of the gap). That passed our check. Against 9 measured levels in insulators, which are less surely assigned, HSE06 gave a value for 7, and was 0.54 eV off on average (8% of the insulator's calculated gap), mostly too low. That missed our marks, but beat predicting no change between like cases. Against 36 measured valence offsets at insulators, HSE06 was 0.73 eV off on average (36% of their size), mostly too low. That missed our marks, but beat predicting no change between like cases. HSE06's isotropic hyperfine couplings were a median of 22% from 9 measured ones. That missed our marks, but beat predicting no change between like cases."], "members": [{"member": "0%: interstitial H, 0.5 Å into the amorphous SiO₂ from interface 1, Si(110) under nitrided SiO₂ (started beside O220), from the valence edge of Si", "note": "In HSE06's charge 0 the H is no atom or hydride, but still a proton on an anion, and each electron beyond charge +1 lies on the stack's own atoms beside it.", "HSE06": -0.4, "HISS": -0.6, "r²SCAN": -0.07}, {"member": "25%: interstitial H, 0.5 Å into the amorphous SiO₂ from interface 1, strained Si₀.₇₅Ge₀.₂₅(110) under nitrided SiO₂ (started beside O220), from the valence edge of Si₀.₇₅Ge₀.₂₅", "note": "In HSE06's charge 0 the H is no atom or hydride, but still a proton on an anion, and each electron beyond charge +1 lies on the stack's own atoms beside it.", "HSE06": -0.14, "HISS": -0.32, "r²SCAN": 0.16}], "agreement": {"margin": 0.05, "all methods": {"on_each_member's_sign": {"agree": 1, "disagree": 1}, "on_each_pair's_order": {"agree": 1, "disagree": 0}}, "HISS against HSE06": {"on_each_member's_sign": {"agree": 2, "disagree": 0}, "on_each_pair's_order": {"agree": 1, "disagree": 0}, "mean_difference": -0.19, "mean_absolute_difference_as_percent_of_the_mean_size": 70.4, "mean_absolute_difference_in_changes_between_members_as_percent_of_their_mean_size": 7.7}, "r²SCAN against HSE06": {"on_each_member's_sign": {"agree": 1, "disagree": 1}, "on_each_pair's_order": {"agree": 1, "disagree": 0}, "mean_difference": 0.315, "mean_absolute_difference_as_percent_of_the_mean_size": 116.7, "mean_absolute_difference_in_changes_between_members_as_percent_of_their_mean_size": 11.5}}}, {"quantity": "the formation energy of charge 0, in eV, with atoms exchanged with their elements", "methods_and_checks": ["Plane-wave PAW DFT, with waves that fade out about a cutoff of 510 eV and end at 561, the one k-point (¼, ¼, ¼) and 0.01 eV of Gaussian smearing. The meta-GGA r²SCAN and the screened hybrid HSE06 each relaxed all the atoms, at a fixed lattice. Each cell is a periodic stack of 200 to 350 atoms or so, and a charge's images are corrected for in a model of layered dielectrics. Each charge has the lowest form that a search found near that site with the charge kept at the defect. Where a level lies outside the stack's gap, one of its charges is only metastable, and may lie several eV over a form that gives its carrier to the bands. A layer's band edges are calculated apart, in the same functional on a k-mesh, and lined up by the potential at its inner atoms. They are the bulk material's, and lack a thin layer's confinement, though a monolayer's are those of the lone sheet. A crystal's have r²SCAN's shift from spin–orbit coupling, which nothing else has, and a glass's lie in the tails of its bands. Against 10 measured levels of dangling bonds at Si and SiC under SiO₂, HSE06 was 0.58 eV off on average (28% of the gap). That failed our check, as it did no better between like cases than predicting no change. On Si its +1/0 levels were on average 0.31 eV too low (28%), and its 0/−1 levels 0.13 eV too high (12%). On SiC those of a C adatom over a second-layer C, which may not be the measured centre, were 2.01 eV too high (62%). Against 46 measured levels of main-group defects in bulk crystals, placed in the middle of such stacks' channels, HSE06 gave a value for 43, and was 0.13 eV off on average (7% of the gap). That missed our marks, but beat predicting no change between like cases. Against 24 measured levels of transition metals placed likewise, HSE06 was 0.18 eV off on average (13% of the gap). That passed our check. Against 9 measured levels in insulators, which are less surely assigned, HSE06 gave a value for 7, and was 0.54 eV off on average (8% of the insulator's calculated gap), mostly too low. That missed our marks, but beat predicting no change between like cases. Against 36 measured valence offsets at insulators, HSE06 was 0.73 eV off on average (36% of their size), mostly too low. That missed our marks, but beat predicting no change between like cases. HSE06's isotropic hyperfine couplings were a median of 22% from 9 measured ones. That missed our marks, but beat predicting no change between like cases."], "members": [{"member": "0%: interstitial H, 0.5 Å into the amorphous SiO₂ from interface 1, Si(110) under nitrided SiO₂ (started beside O220), from the valence edge of Si", "note": "In HSE06's charge 0 the H is no atom or hydride, but still a proton on an anion, and each electron beyond charge +1 lies on the stack's own atoms beside it.", "HSE06": 1.2, "HISS": 1.22, "r²SCAN": 1.19}, {"member": "25%: interstitial H, 0.5 Å into the amorphous SiO₂ from interface 1, strained Si₀.₇₅Ge₀.₂₅(110) under nitrided SiO₂ (started beside O220), from the valence edge of Si₀.₇₅Ge₀.₂₅", "note": "In HSE06's charge 0 the H is no atom or hydride, but still a proton on an anion, and each electron beyond charge +1 lies on the stack's own atoms beside it.", "HSE06": 1.26, "HISS": 1.27, "r²SCAN": 1.24}], "agreement": {"margin": 0.05, "all methods": {"on_each_member's_sign": {"agree": 2, "disagree": 0}, "on_each_pair's_order": {"agree": 0, "disagree": 0, "too_close_to_tell": 1}}, "HISS against HSE06": {"on_each_member's_sign": {"agree": 2, "disagree": 0}, "on_each_pair's_order": {"agree": 0, "disagree": 0, "too_close_to_tell": 1}, "mean_difference": 0.015, "mean_absolute_difference_as_percent_of_the_mean_size": 1.2, "mean_absolute_difference_in_changes_between_members_as_percent_of_their_mean_size": 16.7}, "r²SCAN against HSE06": {"on_each_member's_sign": {"agree": 2, "disagree": 0}, "on_each_pair's_order": {"agree": 0, "disagree": 0, "too_close_to_tell": 1}, "mean_difference": -0.015, "mean_absolute_difference_as_percent_of_the_mean_size": 1.2, "mean_absolute_difference_in_changes_between_members_as_percent_of_their_mean_size": 16.7}}}, {"quantity": "the level +1/0, in eV over the valence edge that each member names", "methods_and_checks": ["Plane-wave PAW DFT, with waves that fade out about a cutoff of 510 eV and end at 561, the one k-point (¼, ¼, ¼) and 0.01 eV of Gaussian smearing. The meta-GGA r²SCAN and the screened hybrid HSE06 each relaxed all the atoms, at a fixed lattice. Each cell is a periodic stack of 200 to 350 atoms or so, and a charge's images are corrected for in a model of layered dielectrics. Each charge has the lowest form that a search found near that site with the charge kept at the defect. Where a level lies outside the stack's gap, one of its charges is only metastable, and may lie several eV over a form that gives its carrier to the bands. A layer's band edges are calculated apart, in the same functional on a k-mesh, and lined up by the potential at its inner atoms. They are the bulk material's, and lack a thin layer's confinement, though a monolayer's are those of the lone sheet. A crystal's have r²SCAN's shift from spin–orbit coupling, which nothing else has, and a glass's lie in the tails of its bands. Against 10 measured levels of dangling bonds at Si and SiC under SiO₂, HSE06 was 0.58 eV off on average (28% of the gap). That failed our check, as it did no better between like cases than predicting no change. On Si its +1/0 levels were on average 0.31 eV too low (28%), and its 0/−1 levels 0.13 eV too high (12%). On SiC those of a C adatom over a second-layer C, which may not be the measured centre, were 2.01 eV too high (62%). Against 46 measured levels of main-group defects in bulk crystals, placed in the middle of such stacks' channels, HSE06 gave a value for 43, and was 0.13 eV off on average (7% of the gap). That missed our marks, but beat predicting no change between like cases. Against 24 measured levels of transition metals placed likewise, HSE06 was 0.18 eV off on average (13% of the gap). That passed our check. Against 9 measured levels in insulators, which are less surely assigned, HSE06 gave a value for 7, and was 0.54 eV off on average (8% of the insulator's calculated gap), mostly too low. That missed our marks, but beat predicting no change between like cases. Against 36 measured valence offsets at insulators, HSE06 was 0.73 eV off on average (36% of their size), mostly too low. That missed our marks, but beat predicting no change between like cases. HSE06's isotropic hyperfine couplings were a median of 22% from 9 measured ones. That missed our marks, but beat predicting no change between like cases."], "members": [{"member": "0%: interstitial H, in charge +1, 0.5 Å into the amorphous SiO₂ from interface 1, Si(110) under nitrided SiO₂; in charge 0, 0.5 Å into the amorphous SiO₂ from interface 1, Si(110) under nitrided SiO₂ (started beside O220), from the valence edge of Si", "note": "In HSE06 these two charges are never the lowest together. In HSE06's charge 0 the H is no atom or hydride, but still a proton on an anion, and each electron beyond charge +1 lies on the stack's own atoms beside it.", "HSE06": 1.6, "HISS": 1.82, "TASK": 1.33, "r²SCAN": 1.26}, {"member": "25%: interstitial H, in charge +1, 0.5 Å into the amorphous SiO₂ from interface 1, strained Si₀.₇₅Ge₀.₂₅(110) under nitrided SiO₂; in charge 0, 0.5 Å into the amorphous SiO₂ from interface 1, strained Si₀.₇₅Ge₀.₂₅(110) under nitrided SiO₂ (started beside O220), from the valence edge of Si₀.₇₅Ge₀.₂₅", "note": "In HSE06 these two charges are never the lowest together. In HSE06's charge 0 the H is no atom or hydride, but still a proton on an anion, and each electron beyond charge +1 lies on the stack's own atoms beside it.", "HSE06": 1.4, "HISS": 1.59, "TASK": 1.15, "r²SCAN": 1.08}], "agreement": {"margin": 0.05, "HISS against HSE06": {"on_each_member's_sign": {"agree": 2, "disagree": 0}, "on_each_pair's_order": {"agree": 1, "disagree": 0}, "mean_difference": 0.205, "mean_absolute_difference_as_percent_of_the_mean_size": 13.7, "mean_absolute_difference_in_changes_between_members_as_percent_of_their_mean_size": 15.0}, "TASK against HSE06": {"on_each_member's_sign": {"agree": 2, "disagree": 0}, "on_each_pair's_order": {"agree": 1, "disagree": 0}, "mean_difference": -0.26, "mean_absolute_difference_as_percent_of_the_mean_size": 17.3, "mean_absolute_difference_in_changes_between_members_as_percent_of_their_mean_size": 10.0}, "r²SCAN against HSE06": {"on_each_member's_sign": {"agree": 2, "disagree": 0}, "on_each_pair's_order": {"agree": 1, "disagree": 0}, "mean_difference": -0.33, "mean_absolute_difference_as_percent_of_the_mean_size": 22.0, "mean_absolute_difference_in_changes_between_members_as_percent_of_their_mean_size": 10.0}}}, {"quantity": "the level +1/−1, in eV over the valence edge that each member names", "methods_and_checks": ["Plane-wave PAW DFT, with waves that fade out about a cutoff of 510 eV and end at 561, the one k-point (¼, ¼, ¼) and 0.01 eV of Gaussian smearing. The meta-GGA r²SCAN and the screened hybrid HSE06 each relaxed all the atoms, at a fixed lattice. Each cell is a periodic stack of 200 to 350 atoms or so, and a charge's images are corrected for in a model of layered dielectrics. Each charge has the lowest form that a search found near that site with the charge kept at the defect. Where a level lies outside the stack's gap, one of its charges is only metastable, and may lie several eV over a form that gives its carrier to the bands. A layer's band edges are calculated apart, in the same functional on a k-mesh, and lined up by the potential at its inner atoms. They are the bulk material's, and lack a thin layer's confinement, though a monolayer's are those of the lone sheet. A crystal's have r²SCAN's shift from spin–orbit coupling, which nothing else has, and a glass's lie in the tails of its bands. Against 10 measured levels of dangling bonds at Si and SiC under SiO₂, HSE06 was 0.58 eV off on average (28% of the gap). That failed our check, as it did no better between like cases than predicting no change. On Si its +1/0 levels were on average 0.31 eV too low (28%), and its 0/−1 levels 0.13 eV too high (12%). On SiC those of a C adatom over a second-layer C, which may not be the measured centre, were 2.01 eV too high (62%). Against 46 measured levels of main-group defects in bulk crystals, placed in the middle of such stacks' channels, HSE06 gave a value for 43, and was 0.13 eV off on average (7% of the gap). That missed our marks, but beat predicting no change between like cases. Against 24 measured levels of transition metals placed likewise, HSE06 was 0.18 eV off on average (13% of the gap). That passed our check. Against 9 measured levels in insulators, which are less surely assigned, HSE06 gave a value for 7, and was 0.54 eV off on average (8% of the insulator's calculated gap), mostly too low. That missed our marks, but beat predicting no change between like cases. Against 36 measured valence offsets at insulators, HSE06 was 0.73 eV off on average (36% of their size), mostly too low. That missed our marks, but beat predicting no change between like cases. HSE06's isotropic hyperfine couplings were a median of 22% from 9 measured ones. That missed our marks, but beat predicting no change between like cases."], "members": [{"member": "0%: interstitial H, in charge +1, 0.5 Å into the amorphous SiO₂ from interface 1, Si(110) under nitrided SiO₂; in charge −1, 0.3 Å into the Si from interface 1, Si(110) under nitrided SiO₂ (started beside O220), from the valence edge of Si", "note": "In HSE06's charge 0 the H is no atom or hydride, but still a proton on an anion, and each electron beyond charge +1 lies on the stack's own atoms beside it.", "HSE06": 1.31, "HISS": 1.55, "TASK": 0.97, "r²SCAN": 0.98}, {"member": "25%: interstitial H, in charge +1, 0.5 Å into the amorphous SiO₂ from interface 1, strained Si₀.₇₅Ge₀.₂₅(110) under nitrided SiO₂; in charge −1, 0.3 Å into the Si₀.₇₅Ge₀.₂₅ from interface 1, strained Si₀.₇₅Ge₀.₂₅(110) under nitrided SiO₂ (started beside O220), from the valence edge of Si₀.₇₅Ge₀.₂₅", "note": "In HSE06's charge 0 the H is no atom or hydride, but still a proton on an anion, and each electron beyond charge +1 lies on the stack's own atoms beside it.", "HSE06": 1.03, "HISS": 1.25, "TASK": 0.71, "r²SCAN": 0.73}], "agreement": {"margin": 0.05, "HISS against HSE06": {"on_each_member's_sign": {"agree": 2, "disagree": 0}, "on_each_pair's_order": {"agree": 1, "disagree": 0}, "mean_difference": 0.23, "mean_absolute_difference_as_percent_of_the_mean_size": 19.7, "mean_absolute_difference_in_changes_between_members_as_percent_of_their_mean_size": 7.1}, "TASK against HSE06": {"on_each_member's_sign": {"agree": 2, "disagree": 0}, "on_each_pair's_order": {"agree": 1, "disagree": 0}, "mean_difference": -0.33, "mean_absolute_difference_as_percent_of_the_mean_size": 28.2, "mean_absolute_difference_in_changes_between_members_as_percent_of_their_mean_size": 7.1}, "r²SCAN against HSE06": {"on_each_member's_sign": {"agree": 2, "disagree": 0}, "on_each_pair's_order": {"agree": 1, "disagree": 0}, "mean_difference": -0.315, "mean_absolute_difference_as_percent_of_the_mean_size": 26.9, "mean_absolute_difference_in_changes_between_members_as_percent_of_their_mean_size": 10.7}}}, {"quantity": "the level 0/−1, in eV over the valence edge that each member names", "methods_and_checks": ["Plane-wave PAW DFT, with waves that fade out about a cutoff of 510 eV and end at 561, the one k-point (¼, ¼, ¼) and 0.01 eV of Gaussian smearing. The meta-GGA r²SCAN and the screened hybrid HSE06 each relaxed all the atoms, at a fixed lattice. Each cell is a periodic stack of 200 to 350 atoms or so, and a charge's images are corrected for in a model of layered dielectrics. Each charge has the lowest form that a search found near that site with the charge kept at the defect. Where a level lies outside the stack's gap, one of its charges is only metastable, and may lie several eV over a form that gives its carrier to the bands. A layer's band edges are calculated apart, in the same functional on a k-mesh, and lined up by the potential at its inner atoms. They are the bulk material's, and lack a thin layer's confinement, though a monolayer's are those of the lone sheet. A crystal's have r²SCAN's shift from spin–orbit coupling, which nothing else has, and a glass's lie in the tails of its bands. Against 10 measured levels of dangling bonds at Si and SiC under SiO₂, HSE06 was 0.58 eV off on average (28% of the gap). That failed our check, as it did no better between like cases than predicting no change. On Si its +1/0 levels were on average 0.31 eV too low (28%), and its 0/−1 levels 0.13 eV too high (12%). On SiC those of a C adatom over a second-layer C, which may not be the measured centre, were 2.01 eV too high (62%). Against 46 measured levels of main-group defects in bulk crystals, placed in the middle of such stacks' channels, HSE06 gave a value for 43, and was 0.13 eV off on average (7% of the gap). That missed our marks, but beat predicting no change between like cases. Against 24 measured levels of transition metals placed likewise, HSE06 was 0.18 eV off on average (13% of the gap). That passed our check. Against 9 measured levels in insulators, which are less surely assigned, HSE06 gave a value for 7, and was 0.54 eV off on average (8% of the insulator's calculated gap), mostly too low. That missed our marks, but beat predicting no change between like cases. Against 36 measured valence offsets at insulators, HSE06 was 0.73 eV off on average (36% of their size), mostly too low. That missed our marks, but beat predicting no change between like cases. HSE06's isotropic hyperfine couplings were a median of 22% from 9 measured ones. That missed our marks, but beat predicting no change between like cases."], "members": [{"member": "0%: interstitial H, in charge 0, 0.5 Å into the amorphous SiO₂ from interface 1, Si(110) under nitrided SiO₂; in charge −1, 0.3 Å into the Si from interface 1, Si(110) under nitrided SiO₂ (started beside O220), from the valence edge of Si", "note": "In HSE06 these two charges are never the lowest together. In HSE06's charge 0 the H is no atom or hydride, but still a proton on an anion, and each electron beyond charge +1 lies on the stack's own atoms beside it.", "HSE06": 1.01, "HISS": 1.28, "TASK": 0.61, "r²SCAN": 0.7}, {"member": "25%: interstitial H, in charge 0, 0.5 Å into the amorphous SiO₂ from interface 1, strained Si₀.₇₅Ge₀.₂₅(110) under nitrided SiO₂; in charge −1, 0.3 Å into the Si₀.₇₅Ge₀.₂₅ from interface 1, strained Si₀.₇₅Ge₀.₂₅(110) under nitrided SiO₂ (started beside O220), from the valence edge of Si₀.₇₅Ge₀.₂₅", "note": "In HSE06 these two charges are never the lowest together. In HSE06's charge 0 the H is no atom or hydride, but still a proton on an anion, and each electron beyond charge +1 lies on the stack's own atoms beside it.", "HSE06": 0.66, "HISS": 0.92, "TASK": 0.28, "r²SCAN": 0.38}], "agreement": {"margin": 0.05, "HISS against HSE06": {"on_each_member's_sign": {"agree": 2, "disagree": 0}, "on_each_pair's_order": {"agree": 1, "disagree": 0}, "mean_difference": 0.265, "mean_absolute_difference_as_percent_of_the_mean_size": 31.7, "mean_absolute_difference_in_changes_between_members_as_percent_of_their_mean_size": 2.9}, "TASK against HSE06": {"on_each_member's_sign": {"agree": 2, "disagree": 0}, "on_each_pair's_order": {"agree": 1, "disagree": 0}, "mean_difference": -0.39, "mean_absolute_difference_as_percent_of_the_mean_size": 46.7, "mean_absolute_difference_in_changes_between_members_as_percent_of_their_mean_size": 5.7}, "r²SCAN against HSE06": {"on_each_member's_sign": {"agree": 2, "disagree": 0}, "on_each_pair's_order": {"agree": 1, "disagree": 0}, "mean_difference": -0.295, "mean_absolute_difference_as_percent_of_the_mean_size": 35.3, "mean_absolute_difference_in_changes_between_members_as_percent_of_their_mean_size": 8.6}}}]}